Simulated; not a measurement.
{"formula": "MnC4N6", "space_group": "Pnnm", "property": "relaxed structure and formation energy", "method": {"name": "r²SCAN", "program": "dft", "known_error": "On compounds other than oxides and halides in our tests, it missed measured formation enthalpies by 0.06 eV per atom and volumes by 1.6% on average. Its competing phases and elements may have used one too. Put on one zero, their energies agreed within 0.13 meV per atom in nine of ten, but about one magnetic run in fifty ended in another state."}, "notes": ["The hull is built from a list of measured and predicted phases of these elements, in the same method. Most of those were relaxed by a learned potential and then loosely by DFT, which in a few left the potential's cell as it was.", "In our tests the cohesive energies of 22 transition metals missed by 0.4 eV per atom on average, and a compound carries its elements' errors in proportion.", "A label such as N1 counts that element's sites, in the structure's order.", "Our list of phases has no other structure of this formula, so none was compared.", "r²SCAN can choose the wrong magnetic order, or give one to a crystal that really has none."], "caution": "Some of these results are doubtful; see the notes after them.", "values": {"formation_energy_eV_per_atom": 0.183, "energy_above_hull_meV_per_atom": 301, "cohesive_energy_eV_per_atom": 5.49, "band_gap_eV": 2.94, "gap_is_direct": true, "least_direct_gap_eV": 2.94, "density_g_per_cm3": 1.82, "volume_Å3_per_atom": 15.47, "magnetic_order": "antiferromagnetic", "kind_of_order_is_decided_in_this_method": true, "net_moment_μB_per_formula_unit": 0.0, "dimensions_of_bonding": 3, "is_polar": false, "nearest_neighbours_Å": {"C–N": 1.16, "Mn–N": 2.16}, "neighbours": {"Mn": "6 N (4 at 2.16 and 2 at 2.33 Å) [MnN₆ octahedron, angles 87 to 93°]", "C": "2 N at 1.16 and 1.30 Å (174° apart)", "N1": "2 C at 1.30 Å (121° apart) and 1 Mn at 2.33 Å", "N2": "1 C at 1.16 Å and 1 Mn at 2.16 Å (C–N–Mn 157°)"}, "lowest_mixture_of_other_formulas": [{"formula": "N2", "space_group": "Pa-3", "share_of_atoms": 0.364, "formation_energy_eV_per_atom": -0.016, "structure_is_from": "the Materials Project"}, {"formula": "MnCN2", "space_group": "P6_3/mmc", "share_of_atoms": 0.364, "formation_energy_eV_per_atom": -0.31, "structure_is_from": "our own calculations"}, {"formula": "C", "share_of_atoms": 0.273}], "energy_above_that_mixture_meV_per_atom": 301}, "measured": ["Measured at an unlisted temperature: a = 6.149 Å, b = 7.315 Å and c = 7.537 Å (Kmety et al., Physical Review B 62, 5576, 2000; COD 1526680). The relaxed volume is 0.4% larger. In the measured cell, the relaxed fractional coordinates put every atom within 0.11 Å of its measured place.", "Measured: volume 15.27 Å³/atom (123 K, diffraction).", "Measured: volume 15.41 Å³/atom (diffraction)."], "structure": {"cell": {"a": 6.195, "b": 7.284, "c": 7.545}, "sites": [["Mn", "2a", 0, 0, 0], ["C", "8h", 0.2459, 0.3488, 0.1503], ["N", "4g", 0.1812, 0.2807, 0], ["N", "8h", 0.2072, 0.899, 0.2084]], "relaxed_in": "r²SCAN", "before_relaxation": {"source": "a measured one from the Crystallography Open Database", "space_group": "Pnnm", "cell": {"a": 6.149, "b": 7.315, "c": 7.537}, "sites": [["Mn", "2a", 0, 0, 0], ["C", "8h", 0.2354, 0.354, 0.1496], ["N", "4g", 0.1642, 0.2828, 0], ["N", "8h", 0.2131, 0.9065, 0.2128]]}}, "notes_on_the_results": {"notes": ["DFT reaches this structure both by itself and after a learned potential has taken the relaxation's first steps. No distortion of lower symmetry was looked for, except any that an order of spins or orbitals brings, so the crystal may be unstable against one.", "The formation energy is relative to antiferromagnetic δ-Mn (lower in r²SCAN than its usual form), graphite and N₂ molecules.", "The MnCN₂ in the mixture lies 6 meV per atom below a measured form, which is in space group R-3m (COD 1100721).", "The relaxed crystal is itself among the listed phases, one from the Materials Project, and the Materials Project or the COD lists a sample in its space group.", "The band gap is direct, at the zone-boundary point k = (0.5, 0, 0). The valence bands are as high at the zone-boundary point k = (0, 0.5, 0), to within 0.01 eV. Here k is in the reciprocal axes of the conventional cell.", "Without a U, the gap in r²SCAN of a compound with moments on an open d shell can be several times too narrow."]}, "run_times": {"relaxation_and_ground_state": ["r²SCAN single point, 5 runs (22 atoms, spin-polarised): from 12 s (36 k-points, light settings) to 19 s (36 k-points) on 4 vCPUs (AMD EPYC), summing to 82 s.", "r²SCAN single point, 7 runs (spin-polarised): from 8 s (22 atoms, 36 k-points, light settings) to 16 s (22 atoms, 120 k-points) on 16 vCPUs (AMD EPYC), summing to 84 s.", "r²SCAN relaxation, 3 runs (22 atoms, spin-polarised): from 9 s (36 k-points, 2 steps) to 25 s (36 k-points, 16 steps) on 16 vCPUs (AMD EPYC), summing to 43 s.", "r²SCAN single point with band energies, 2 runs (22 atoms, 120 k-points, spin-polarised): 21 s (bands at 21 k-points) and 22 s (bands at 73 k-points) on 16 vCPUs.", "Together these used 51 vCPU-minutes."]}}